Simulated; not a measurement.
{"formula": "MoP2", "space_group": "C2/m", "property": "electric field gradients and quadrupole couplings", "method": {"name": "r²SCAN", "program": "dft", "known_error": "In our tests on 74 crystals, 83 quadrupole couplings of various elements lay typically 10% from the measured ones, and within 25% four times in five, though small ones can be far off."}, "notes": ["The gradients are for atoms at rest. Vzz is the tensor's principal value of largest size. A coupling is the size of eQVzz/h, for the isotope's tabulated quadrupole moment Q (Stone, IAEA, INDC(NDS)-0833, 2021). A site's number counts its element's sites in the structure's order."], "caution": "Some of these results are doubtful; see the notes after them.", "structure": {"cell": {"a": 8.479, "b": 3.17, "c": 7.489, "beta": 119.23}, "sites": [["Mo", "4i", 0.1582, 0, 0.2065], ["P", "4i", 0.1391, 0, 0.5254], ["P", "4i", 0.3982, 0, 0.096]], "relaxed_in": "r²SCAN", "starting_structure": "a calculated one from the Alexandria database"}, "values": {"sites": {"Mo": {"Vzz_1e21_V_per_m2": 7.15, "asymmetry": 0.42, "Vzz_axis": "along b", "isotope": "95Mo", "quadrupole_coupling_size_MHz": 3.8, "highest_NQR_line_MHz": 1.1}, "P1": {"Vzz_1e21_V_per_m2": -6.86, "asymmetry": 0.44}, "P2": {"Vzz_1e21_V_per_m2": -2.51, "asymmetry": 0.24}}}, "ground_state": {"method": "r²SCAN", "program": "dft", "energy_above_hull_meV_per_atom": 35, "magnetic_order": "none"}, "notes_on_the_results": {"notes": ["By Löwdin's projections, Mo's d orbitals hold 5.46 electrons, and dxy + dx²−y² − (dxz + dyz)/2 − dz² is +0.12, with z along the axis of Vzz. These counts move charge from anions to cations, so they compare only between sites with like neighbours, and to about 0.03 electron. A positive imbalance makes Vzz more positive, but uneven p orbitals, which aren't counted, often outweigh it.", "At P1 and P2, a coarser mesh of k-points may change the gradient by up to a quarter, or by 0.04 × 10²¹ V/m² where it is small.", "The remaining notes are on the crystal's structure and ground state.", "The crystal lies 35 meV per atom above another structure of this formula, one from the Materials Project in space group Cmc2_1."]}, "run_times": {"this_property": ["r²SCAN single point with electric field gradients, 2 runs (6 atoms): 12 s (2,400 k-points) and 15 s (4,800 k-points) on 16 vCPUs.", "r²SCAN single point (6 atoms, 1,080 k-points): 18 s on 4 vCPUs (AMD EPYC).", "Together these used 8.4 vCPU-minutes."]}}